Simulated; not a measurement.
{"formula": "LiYbS2", "space_group": "R-3m", "property": "magnetic ground state among collinear orders", "method": {"name": "r²SCAN", "program": "dft", "known_error": "On compounds of Ce, Yb and the actinides in our tests, it told rightly whether a magnet has a net moment or is an antiferromagnet in 29 of 41, and gave moments to 30 of 43 that have no magnetic order."}, "notes": ["The moments are spins alone, and a site's is that within a sphere whose radius is about 0.4 of its atom's shortest bond.", "The values with spin–orbit coupling rest on a further run, with no atom moved and the spins started along c. All the others leave it out.", "r²SCAN binds trivalent Yb too weakly, by about 0.6 eV for each Yb atom beyond its usual error, and divalent YbCl₂ by 0.4, in our tests against measurement. It also puts Yb's filled 4f levels too high, which narrows the gap of a compound of divalent Yb or closes it.", "r²SCAN can give a metal moments that are too large, or that the real one lacks, and can choose the wrong order."], "caution": "Some of these results are doubtful; see the notes after them.", "values": {"magnetic_order": "antiferromagnetic", "kind_of_order_is_decided_in_this_method": true, "net_moment_μB_per_formula_unit": 0.0, "site_moments_μB": {"Yb": [0.76, -0.76]}, "with_spin_orbit": {"sizes_of_spin_moments_μB": {"Yb": 0.68}}, "without_it_on_the_same_k_points": {"sizes_of_spin_moments_μB": {"Yb": 0.75}}, "list_of_orders": [{"order": "the ground state's order (spins opposed in 2/3 of the Yb–Yb pairs at 3.87 Å, 1/3 at 6.46 Å and 2/3 at 6.71 Å)", "energy_meV_per_magnetic_atom": -13.5}, {"order": "spins opposed in 2/3 of the Yb–Yb pairs at 3.87 Å, 1/3 at 6.46 Å and 1/3 at 6.71 Å", "energy_meV_per_magnetic_atom": -13.3}, {"order": "spins opposed in 2/3 of the Yb–Yb pairs at 3.87 Å, 2/3 at 6.46 Å and 1/3 at 6.71 Å", "energy_meV_per_magnetic_atom": -13.0}, {"order": "spins opposed in 2/3 of the Yb–Yb pairs at 3.87 Å, 2/3 at 6.46 Å and 2/3 at 6.71 Å", "energy_meV_per_magnetic_atom": -11.6}, {"order": "parallel spins", "energy_meV_per_magnetic_atom": 0}]}, "structure": {"cell": {"a": 3.878, "c": 18.126}, "sites": [["Li", "3a", 0, 0, 0], ["Yb", "3b", 0, 0, 0.5], ["S", "6c", 0, 0, 0.2491]], "relaxed_in": "r²SCAN", "starting_structure": "a calculated one from the Materials Project"}, "ground_state": {"method": "r²SCAN", "program": "dft", "energy_above_hull_meV_per_atom": 36}, "notes_on_the_results": {"notes": ["By their coarse meshes of k-points, the list's energies can be several meV off.", "Spins are opposed in 2/3 of the Yb–Yb pairs at 3.88 Å. The spins form alternating (101) layers, 3.3 Å apart.", "This is the lowest state found from 11 collinear starts. The list's distances and energies, per Yb, are from rougher runs with fewer k-points, on the structure relaxed from parallel spins. With the two compared states relaxed and with the full k-points, this state lies 13.2 meV per Yb below parallel spins. The list leaves out further states, from −1.8 up.", "With an open 4f shell on Yb, the crystal may really have a gap: in our tests r²SCAN left none in NaYbS₂, to which HSE06 gave 2.2 eV."]}}